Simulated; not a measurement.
{"formula": "TaNi2Sb2", "space_group": "Pnma", "property": "relaxed structure and formation energy", "method": {"name": "r²SCAN+rVV10", "program": "dft", "known_error": "On layered crystals in our tests, it missed measured formation enthalpies by 0.08 eV per atom and volumes by 1.9% on average. Its competing phases and elements may have used any of our builds. Put on one zero, their energies agreed within 0.13 meV per atom in nine of ten, but about one magnetic run in fifty ended in another state."}, "notes": ["The values with spin–orbit coupling rest on a further run, with no atom moved. All the others leave it out.", "The hull is built from a list of measured and predicted phases of these elements, in the same method. Most of those were relaxed by a learned potential and then loosely by DFT, which in a few left the potential's cell as it was.", "In our tests the cohesive energies of 22 transition metals missed by 0.4 eV per atom on average, and a compound carries its elements' errors in proportion.", "The states at the Fermi level are averaged over about 0.1 eV.", "A label such as Ni1 counts that element's sites, in the structure's order.", "The formation energy is relative to bcc Ta, ferromagnetic fcc Ni and rhombohedral Sb.", "Our list of phases has no other structure of this formula, so none was compared."], "structure": {"cell": {"a": 6.444, "b": 3.252, "c": 18.212}, "sites": [["Ta", "4c", 0.1076, 0.25, 0.2277], ["Ni", "4c", 0.0905, 0.25, 0.6864], ["Ni", "4c", 0.1954, 0.25, 0.8154], ["Sb", "4c", 0.1036, 0.25, 0.4002], ["Sb", "4c", 0.3908, 0.25, 0.5899]], "relaxed_in": "r²SCAN+rVV10", "before_relaxation": {"source": "a guess, made by putting other elements into another crystal's structure, and relaxing or resizing it with learned potentials", "space_group": "Pnma", "cell": {"a": 6.516, "b": 3.278, "c": 18.71}, "sites": [["Ta", "4c", 0.1153, 0.25, 0.2285], ["Ni", "4c", 0.0846, 0.25, 0.6878], ["Ni", "4c", 0.186, 0.25, 0.8128], ["Sb", "4c", 0.1131, 0.25, 0.3941], ["Sb", "4c", 0.384, 0.25, 0.5947]]}}, "values": {"formation_energy_eV_per_atom": -0.209, "energy_above_hull_meV_per_atom": 92, "cohesive_energy_eV_per_atom": 4.96, "band_gap_eV": 0.0, "states_at_fermi_level_per_eV_per_atom": 0.5, "unenhanced_sommerfeld_coefficient_mJ_per_K2_per_mol_of_atoms": 1.19, "density_g_per_cm3": 9.43, "volume_Å3_per_atom": 19.08, "magnetic_order": "none", "formation_energy_with_spin_orbit_eV_per_atom": -0.208, "band_gap_with_spin_orbit_eV": 0.0, "states_at_fermi_level_with_spin_orbit_per_eV_per_atom": 0.52, "dimensions_of_bonding": 2, "is_polar": false, "nearest_neighbours_Å": {"Ni–Ni": 2.45, "Ni–Sb": 2.59, "Ta–Ni": 2.59}, "neighbours": {"Ta": "8 Ni at 2.59 to 2.66 Å, 3 Sb (2 at 2.99 and 1 at 3.14 Å) and 4 Ta (2 at 3.25 and 2 at 3.32 Å)", "Ni1": "2 Ni at 2.45 and 2.55 Å, 3 Sb (2 at 2.59 and 1 at 2.61 Å) and 4 Ta (2 at 2.59 and 2 at 2.64 Å)", "Ni2": "2 Ni at 2.45 and 2.55 Å, 3 Sb (2 at 2.59 and 1 at 2.61 Å) and 4 Ta (2 at 2.61 and 2 at 2.66 Å)", "Sb1": "4 Ni at 2.59 Å and 1 Ta at 3.14 Å", "Sb2": "2 Ni at 2.61 Å (96° apart) and 2 Ta at 2.99 Å"}, "shortest_distances_of_other_pairs_Å": {"Sb–Sb": 3.25}, "lowest_mixture_of_other_formulas": [{"formula": "Ta3Ni5Sb5", "space_group": "C2", "share_of_atoms": 0.867, "formation_energy_eV_per_atom": -0.305, "structure_is_from": "OQMD"}, {"formula": "NiSb", "space_group": "P6_3/mmc", "share_of_atoms": 0.133, "formation_energy_eV_per_atom": -0.273, "structure_is_from": "the Materials Project"}], "energy_above_that_mixture_meV_per_atom": 92}, "notes_on_the_results": {"notes": ["DFT reaches this structure both by itself and after a learned potential has taken the relaxation's first steps. No distortion of lower symmetry was looked for, except any that an order of spins or orbitals brings, so the crystal may be unstable against one.", "The strongest bonds, judged by their lengths, form layers, and the shortest contact between those is Sb–Sb at 3.92 Å.", "No lower state came from starting with parallel or opposed spins."]}, "run_times": {"relaxation_and_ground_state": ["The learned potential PET-OMat, first guess at the structure, which DFT may not use (20 atoms): 17 s on 4 vCPUs (AMD EPYC).", "r²SCAN+rVV10 single point, 2 runs (20 atoms, 24 k-points, spin-polarised): 19 to 20 s each on 4 vCPUs (AMD EPYC).", "r²SCAN+rVV10 single point, 12 runs (light settings): from 13 s (20 atoms, 100 k-points) to 1.8 min (40 atoms, 50 k-points, spin-polarised) on 16 vCPUs, summing to 7.0 min.", "r²SCAN+rVV10 relaxation, 4 runs (20 atoms): from 15 s (36 k-points, 5 steps) to 53 s (220 k-points, 5 steps) on 16 vCPUs, summing to 1.9 min.", "r²SCAN+rVV10 single point with band energies (20 atoms, 140 k-points, bands at 138 k-points): 55 s on 16 vCPUs (Intel Xeon).", "r²SCAN+rVV10 single point with density of states (20 atoms, 70 k-points, 560-point k-mesh for the density of states): 44 s on 16 vCPUs (Intel Xeon).", "r²SCAN+rVV10+SOC single point with density of states (20 atoms, 70 k-points, 560-point k-mesh for the density of states): 2.7 min on 16 vCPUs (Intel Xeon).", "Together these used 3.6 vCPU-hours."]}}